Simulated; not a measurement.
{"formula": "Ta3MoCo2", "space_group": "Fmm2", "property": "orbital make-up of the electronic states", "method": {"name": "r²SCAN, with Löwdin's projections of the states", "program": "our DFT code", "known_error": "In our tests on 61 crystals, our DFT code and VASP agreed within 0.05 eV on a centre and 1 point on a share nine times in ten, but another choice of orbitals often changes a share by 10 to 60% of itself, and typically moves a centre by 0.1 eV, or by 0.3 for an early metal's d and 0.7 for a metal's p."}, "notes": ["Our DFT code projects the states on free atoms' orbitals, made orthogonal by Löwdin's method, and our own script averages over energy, so counts and shares are approximate.", "A shell's centre is the mean energy of the middle 80% of its filled states, over all its element's atoms, and its marks are the means around their 10% and 90% points. Its count includes its share of the bonds, so a formally empty shell has one too.", "Energies are from the Fermi level, and states are counted down to −12 eV, or −17 for Ta 5d and Mo 4d. A shell may have gaps between its marks, so its centre is a mean and needn't be a level. Weight in a distant band can pull a mark far out, and the centre too.", "Densities of states are of both spins, and are converged to about 5%, except beside narrow peaks and in dips. Those at the Fermi level are averaged over about 0.1 eV, so beside a steep edge they take in its tail.", "The rest of the states lies in shells that aren't named, such as most elements' outer s, or in no orbital, as between the atoms. Most metals' empty p shells aren't projected on, so their neighbours' counts and shares take in part of that weight.", "These states are calculated without spin–orbit coupling, which would split Ta 5d.", "The remaining notes are on the crystal's structure and ground state.", "r²SCAN puts the magnetic metals Cr, Fe and Co too low in energy beside many of their compounds, so one that has been made can seem unstable, most of all where that element is among its competing phases."], "values": {"filled_shells": {"Ta 5d": {"electrons_per_atom": 4.0, "centre_eV": -2.4, "lower_mark_eV": -4.6, "upper_mark_eV": -0.5}, "Mo 4d": {"electrons_per_atom": 5.3, "centre_eV": -2.33, "lower_mark_eV": -4.6, "upper_mark_eV": -0.6}, "Co 3d": {"electrons_per_atom": 7.8, "centre_eV": -2.28, "lower_mark_eV": -3.9, "upper_mark_eV": -0.8}}, "states_at_the_fermi_level_per_eV_per_atom": 0.79, "mean_states_per_eV_per_atom_in_ranges_from_the_fermi_level": {"−1.5 to 0 eV": 1.21, "−0.3 to 0 eV": 0.79, "0 to 0.3 eV": 0.93, "0 to 1.5 eV": 0.84}, "shares_at_the_fermi_level_percent": {"Ta 5d": 45, "Co 3d": 21, "Mo 4d": 17, "the rest": 17}, "states_at_the_fermi_level_per_eV_per_atom_of_its_element": {"Ta 5d": 0.71, "Mo 4d": 0.82, "Co 3d": 0.51}}, "structure": {"cell": {"a": 4.91, "b": 8.639, "c": 8.449}, "sites": [["Ta", "4a", 0, 0, 0], ["Ta", "8c", 0, 0.1611, 0.3416], ["Mo", "4a", 0, 0, 0.6804], ["Co", "8b", 0.25, 0.25, 0.0915]], "relaxed_in": "r²SCAN", "starting_structure": "a calculated one from the Materials Project"}, "ground_state": {"method": "r²SCAN", "program": "our DFT code", "energy_above_hull_meV_per_atom": 85, "magnetic_order": "none"}, "notes_on_the_results": {"notes": ["Within 1.5 eV of the Fermi level the density of states, per eV and atom and averaged over about 0.1 eV, is highest (1.71) at −0.95 eV. Within 1.5 eV of the Fermi level it is lowest (0.71) at +0.75 eV."]}, "run_times": {"this_property": ["Our DFT code, r²SCAN single point with density of states (6 atoms, 9×9×9 k-mesh, 17×17×17 k-mesh for the density of states): 34 s on 16 vCPUs (AMD EPYC)."]}}